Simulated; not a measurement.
{"property": "hyperfine couplings of a paramagnetic defect, as ESR and ENDOR would see them", "host": "bulk hexagonal BN", "formula": "BN", "defect": "Mg on a site of B next to Mg on a site of B", "symbol": "Mg_B–Mg_B", "charge": -1, "spin_S": "1/2", "method": "Every coupling is calculated by DFT, and not measured, in the plane-wave PAW program VASP 6.6.1 (a patched build), with the tensors as in Szász, Hornos, Marsman and Gali (Phys. Rev. B 88, 075202). Each is under its method's name: the screened hybrid HSE06; DD-PBE0, an unscreened hybrid with a share of 1/ε∞ = 0.262 of exact exchange (with ε∞ from r²SCAN in our DFT code); the meta-GGA r²SCAN; or the GGA PBEsol. With less exact exchange a trapped carrier tends to spread further. The cell has 168 sites, on the measured lattice (Wyckoff, Crystal Structures, volume 1, 1963), with the Γ point alone, a cutoff of 405 eV and the PAW files B, Mg_pv and N. The starting structure and the spin came from an earlier search over sites, shapes and spins, in r²SCAN and HSE06 in our DFT code. HSE06 relaxed it at that spin, aiming at forces under 0.05 eV/Å. Each method was then made self-consistent at that one structure and spin, from HSE06's orbitals. The contact term includes VASP's perturbative term for the core's polarisation at B and N, which VASP finds with a GGA's potential in every method. It leaves out the frozen core's polarisation at Mg. The calculation is scalar-relativistic, with no spin–orbit coupling, and so has no g shift and no orbital term. It has no vibrations either. Nuclear spins, moments and abundances are from EasySpin's table, after Stone (IAEA INDC(NDS)-0658 and 0650).", "lab_check": "For nuclei other than transition-metal guests' own, the method passed its check against 73 measured couplings of 45 centres: HSE06's median error in a coupling's size was 7%, with 65 within 30%. DD-PBE0's was 7%, r²SCAN's 10% and PBEsol's 19%. HSE06's median error in 16 measured quadrupole couplings' sizes was 8%, and 58 of 71 centres had the point group of their source's model. Signs weren't checked, and many of the measured values were read from abstracts or from others' tables. Another 8 measured centres have no finished calculation.", "known_error": "In tests in HSE06 on a few centres, the largest coupling of the atom with the most spin changed by up to 7% in a cell twice as large (5 centres, in SiC, AlN, Si₃N₄ and HfO₂), by up to 3% with a higher cutoff and finer grids (9 centres), and by under 1% when relaxed further (10). In the first two of those tests, weaker couplings changed by up to 11% and 6%. All of those were at the Γ point. For five more centres in smaller cells of InGaZnO₄, In₂O₃ and ZnO, three of them at a mean-value point, the higher cutoff and finer grids changed none by over 4%. In narrower gaps the spin reaches further, and the errors are larger: for Se⁺ in Si, in PBEsol, 512 sites on a mesh changed the nearest Si's coupling by about 20%, and a weaker one by over a factor of two. Each PAW file was tested on a few small radicals or free ions, against all-electron X2C in PySCF in the same functional, with the coupling's operator by our own code. Each isotope below has VASP's error in a for the worst test with s-like spin, and for the worst with pure p or d spin, whose a comes from polarisation alone, where there was such a test. Those errors are percentages of the all-electron HSE06 value, and a positive one lies on the side away from zero. With p or d spin, much of r²SCAN's and PBEsol's difference from HSE06 in a is this error in the core's treatment, so b and the atoms' spins compare the functionals more fairly. The field gradients weren't tested in that way. Quadrupole couplings of B, Zn, Ga, Ge and In may be somewhat off. Searching 61 defects again, with three times the random moves, found a lower state at 7 of their 183 stable charges (4%).", "definitions": "Couplings are for H = S·A·I, with the state's whole spin S, and include the sign of the isotope's magnetic moment. The isotropic part a is the contact term. The axial part b is half of the dipolar principal value of largest size, so an axial tensor has a + 2b along its axis and a − b across it. At g = 2, 28.0 MHz splits a line by 1 mT. Vzz is the electric field gradient's principal value of largest size, and η is |Vxx − Vyy|/|Vzz|. In the methods other than HSE06, b and Vzz are from the principal values whose axes lie nearest to HSE06's. An atom's spin is the net spin, in electrons, of all the space that is nearer to it than to any other atom, so a vacancy's is shared among its neighbours. The parts by angular momentum are those within its PAW sphere, which misses much of a diffuse orbital and can take in some of a neighbour's. Places are in Å from the defect's middle. They and the axes are in the Cartesian frame of the primitive cell below. A small v is a vacancy.", "notes": ["In the search this charge was never the lowest, at any Fermi level in the gap, so it would be seen only out of equilibrium, as after light or irradiation."], "structure_in_HSE06": {"in_words": "One Mg lies between the sites, with 4 N at 1.92 to 2.27 Å. One Mg lies 0.98 Å from a 3-fold site of B, with 4 N at 1.89 to 2.37 Å. A 3-fold site of B is empty, 1.12 Å from the Mg and 2.33 Å from the Mg. Those two atoms are 2.91 Å apart.", "atoms_as_element_x_y_z_spin": ["Mg 0.13 -0.71 1.02 0.01", "Mg -0.56 1.31 -0.96 0.00", "N 1.78 -1.32 0.21 0.05", "N -1.02 -1.33 -0.41 0.00", "N 0.61 1.11 0.64 0.79", "N -2.31 0.74 -0.53 0.00", "N -0.78 3.15 -0.32 0.07"]}, "spin_on_all_atoms_by_element": {"HSE06": {"B": 0.01, "Mg": 0.01, "N": 0.98}, "DD-PBE0": {"B": 0.01, "Mg": 0.01, "N": 0.98}, "r²SCAN": {"B": 0.01, "Mg": 0.01, "N": 0.98}, "PBEsol": {"B": 0.03, "Mg": 0.01, "N": 0.96}}, "isotopes": {"²⁵Mg": {"I": "5/2", "γ/2π_MHz/T": -2.608, "Q_barn": 0.199, "natural_abundance_percent": 10.0, "tests_on_radicals": {"with s-like spin": {"all_electron_a_in_HSE06_MHz": -177, "VASP's_error_percent": {"HSE06": 0, "r²SCAN": -6, "PBEsol": 0}}, "VASP's_error_in_b_in_HSE06_percent": 1}}, "¹⁴N": {"I": "1", "γ/2π_MHz/T": 3.078, "Q_barn": 0.02044, "natural_abundance_percent": 99.632, "tests_on_radicals": {"with s-like spin": {"all_electron_a_in_HSE06_MHz": 127, "VASP's_error_percent": {"HSE06": 2, "r²SCAN": 13, "PBEsol": 5}}, "with pure p spin": {"all_electron_a_in_HSE06_MHz": 26.2, "VASP's_error_percent": {"HSE06": 6, "r²SCAN": 67, "PBEsol": 22}}, "VASP's_error_in_b_in_HSE06_percent": 3}}, "¹¹B": {"I": "3/2", "γ/2π_MHz/T": 13.663, "Q_barn": 0.04059, "natural_abundance_percent": 80.1, "tests_on_radicals": {"with s-like spin": {"all_electron_a_in_HSE06_MHz": 375, "VASP's_error_percent": {"HSE06": 1, "r²SCAN": 2, "PBEsol": 4}}, "with pure p spin": {"all_electron_a_in_HSE06_MHz": -22.0, "VASP's_error_percent": {"HSE06": 99, "r²SCAN": -81, "PBEsol": 5}}, "VASP's_error_in_b_in_HSE06_percent": 2}}}, "about_the_shells": "No symmetry was imposed on the runs. The approximate point group has those of the crystal's operations that keep the nearby atoms within 0.07 Å (0.2 Å in a flexible network, if its bonds match), and the main spins and their couplings within 15%, in HSE06 or on a mesh if one was run. Spins and tensors are averaged over it, since the supercell and its k-point often have less symmetry than the defect. Where they split like nuclei by more than that, the group found is too low. A shell is the nuclei of one element that lie about as far from the defect's middle and whose principal values match within about 5% of the largest, by symmetry or by chance. Its values are their mean, and its place, neighbours and axis are those of one of them. Only the defect's own atoms, those with the most spin and the most strongly coupled are given, and none that lies nearly as close to the defect's image in the next cell. The values are for one frozen structure, whose spin can be gathered on fewer atoms than ESR finds. A real centre that hops or tunnels between like distortions shows their average, and one on another of the host's sites may differ.", "approximate_point_group": "C1", "shells": [{"nucleus": "²⁵Mg", "count": 1, "role": "the defect's own", "place_Å": "-0.56 1.31 -0.96", "from_the_nearest_atom_with_the_most_spin_Å": 2.0, "neighbours": "4 N at 1.89 to 2.37 Å", "spin_on_each_atom": {"HSE06": -0.002, "DD-PBE0": -0.002, "r²SCAN": -0.003, "PBEsol": 0.0}, "spin_in_its_sphere_in_HSE06": {"s": -0.002, "p": -0.001, "d": 0.002}, "isotropic_a_MHz": {"HSE06": 5.77, "DD-PBE0": 5.77, "r²SCAN": 5.34, "PBEsol": 5.11}, "axial_b_MHz": {"HSE06": -0.6, "DD-PBE0": -0.6, "r²SCAN": -0.54, "PBEsol": -0.51}, "principal_values_in_HSE06_MHz": [6.43, 6.3, 4.58], "axis_of_b_in_HSE06": "0.43 -0.11 0.90", "quadrupole_coupling_eQVzz/h_MHz": {"HSE06": -15.4, "DD-PBE0": -15.3, "r²SCAN": -15.5, "PBEsol": -15.3}, "η_in_HSE06": 0.73}, {"nucleus": "²⁵Mg", "count": 1, "role": "the defect's own", "place_Å": "0.13 -0.71 1.02", "from_the_nearest_atom_with_the_most_spin_Å": 1.92, "neighbours": "4 N at 1.92 to 2.27 Å", "spin_on_each_atom": {"HSE06": 0.015, "DD-PBE0": 0.015, "r²SCAN": 0.013, "PBEsol": 0.015}, "spin_in_its_sphere_in_HSE06": {"s": -0.001, "p": 0.005, "d": 0.005}, "isotropic_a_MHz": {"HSE06": 1.82, "DD-PBE0": 1.71, "r²SCAN": 2.42, "PBEsol": 2.22}, "axial_b_MHz": {"HSE06": -1.62, "DD-PBE0": -1.62, "r²SCAN": -1.57, "PBEsol": -1.42}, "principal_values_in_HSE06_MHz": [3.54, 3.34, -1.41], "axis_of_b_in_HSE06": "0.29 0.95 -0.13", "quadrupole_coupling_eQVzz/h_MHz": {"HSE06": 11.1, "DD-PBE0": 11.1, "r²SCAN": 10.9, "PBEsol": 10.3}, "η_in_HSE06": 0.96}, {"nucleus": "¹⁴N", "count": 1, "role": "the one with the most spin in HSE06", "place_Å": "0.61 1.11 0.64", "neighbours": "1 B at 1.38 Å and 2 Mg at 1.92 to 2.00 Å", "spin_on_each_atom": {"HSE06": 0.792, "DD-PBE0": 0.797, "r²SCAN": 0.766, "PBEsol": 0.678}, "spin_in_its_sphere_in_HSE06": {"s": 0.021, "p": 0.541}, "isotropic_a_MHz": {"HSE06": 30.7, "DD-PBE0": 30.8, "r²SCAN": 51.2, "PBEsol": 21.6}, "core's_part_of_a_in_HSE06_MHz": -39.4, "axial_b_MHz": {"HSE06": 38.8, "DD-PBE0": 39.0, "r²SCAN": 38.2, "PBEsol": 33.0}, "principal_values_in_HSE06_MHz": [108, -9.61, -6.52], "axis_of_b_in_HSE06": "-0.54 0.84 0.07", "quadrupole_coupling_eQVzz/h_MHz": {"HSE06": 4.39, "DD-PBE0": 4.43, "r²SCAN": 4.12, "PBEsol": 3.34}, "η_in_HSE06": 0.35}, {"nucleus": "¹¹B", "count": 1, "place_Å": "1.77 1.71 0.21", "from_the_nearest_atom_with_the_most_spin_Å": 1.38, "neighbours": "3 N at 1.38 to 1.46 Å", "spin_on_each_atom": {"HSE06": -0.005, "DD-PBE0": -0.005, "r²SCAN": -0.01, "PBEsol": -0.001}, "spin_in_its_sphere_in_HSE06": {"s": -0.006, "p": -0.019}, "isotropic_a_MHz": {"HSE06": -27.9, "DD-PBE0": -28.2, "r²SCAN": -33.0, "PBEsol": -20.0}, "core's_part_of_a_in_HSE06_MHz": 3.29, "axial_b_MHz": {"HSE06": 5.0, "DD-PBE0": 5.03, "r²SCAN": 4.73, "PBEsol": 4.34}, "principal_values_in_HSE06_MHz": [-35.6, -30.1, -17.9], "axis_of_b_in_HSE06": "0.82 0.50 -0.28", "quadrupole_coupling_eQVzz/h_MHz": {"HSE06": 3.61, "DD-PBE0": 3.63, "r²SCAN": 3.65, "PBEsol": 3.32}, "η_in_HSE06": 0.23}, {"nucleus": "¹⁴N", "count": 1, "place_Å": "-0.78 3.15 -0.32", "from_the_nearest_atom_with_the_most_spin_Å": 2.66, "neighbours": "2 B at 1.40 to 1.41 Å and 1 Mg at 1.97 Å", "spin_on_each_atom": {"HSE06": 0.071, "DD-PBE0": 0.069, "r²SCAN": 0.084, "PBEsol": 0.112}, "spin_in_its_sphere_in_HSE06": {"s": 0.007, "p": 0.052}, "isotropic_a_MHz": {"HSE06": 17.0, "DD-PBE0": 16.9, "r²SCAN": 19.8, "PBEsol": 18.7}, "core's_part_of_a_in_HSE06_MHz": -3.64, "axial_b_MHz": {"HSE06": 4.02, "DD-PBE0": 3.92, "r²SCAN": 4.74, "PBEsol": 5.9}, "principal_values_in_HSE06_MHz": [25.0, 13.0, 12.8], "axis_of_b_in_HSE06": "-0.19 0.88 -0.44", "quadrupole_coupling_eQVzz/h_MHz": {"HSE06": -2.36, "DD-PBE0": -2.38, "r²SCAN": -2.33, "PBEsol": -2.04}, "η_in_HSE06": 0.43}, {"nucleus": "¹⁴N", "count": 1, "place_Å": "1.78 -1.32 0.21", "from_the_nearest_atom_with_the_most_spin_Å": 2.73, "neighbours": "2 B at 1.40 Å and 1 Mg at 1.94 Å", "spin_on_each_atom": {"HSE06": 0.051, "DD-PBE0": 0.049, "r²SCAN": 0.06, "PBEsol": 0.081}, "spin_in_its_sphere_in_HSE06": {"s": 0.005, "p": 0.038}, "isotropic_a_MHz": {"HSE06": 13.7, "DD-PBE0": 13.7, "r²SCAN": 15.6, "PBEsol": 14.9}, "core's_part_of_a_in_HSE06_MHz": -2.62, "axial_b_MHz": {"HSE06": 2.9, "DD-PBE0": 2.83, "r²SCAN": 3.41, "PBEsol": 4.29}, "principal_values_in_HSE06_MHz": [19.5, 10.9, 10.7], "axis_of_b_in_HSE06": "0.73 -0.68 -0.08", "quadrupole_coupling_eQVzz/h_MHz": {"HSE06": -2.47, "DD-PBE0": -2.48, "r²SCAN": -2.43, "PBEsol": -2.11}, "η_in_HSE06": 0.39}, {"nucleus": "¹⁴N", "count": 1, "place_Å": "2.98 0.91 0.05", "from_the_nearest_atom_with_the_most_spin_Å": 2.45, "neighbours": "3 B at 1.42 to 1.47 Å", "spin_on_each_atom": {"HSE06": 0.029, "DD-PBE0": 0.029, "r²SCAN": 0.031, "PBEsol": 0.031}, "spin_in_its_sphere_in_HSE06": {"s": 0.004, "p": 0.023}, "isotropic_a_MHz": {"HSE06": 9.38, "DD-PBE0": 9.5, "r²SCAN": 9.61, "PBEsol": 7.37}, "core's_part_of_a_in_HSE06_MHz": -1.63, "axial_b_MHz": {"HSE06": 2.04, "DD-PBE0": 2.04, "r²SCAN": 2.15, "PBEsol": 2.11}, "principal_values_in_HSE06_MHz": [13.5, 7.43, 7.25], "axis_of_b_in_HSE06": "0.93 -0.32 -0.17", "quadrupole_coupling_eQVzz/h_MHz": {"HSE06": 0.43, "DD-PBE0": 0.44, "r²SCAN": 0.41, "PBEsol": 0.39}, "η_in_HSE06": 0.42}, {"nucleus": "¹⁴N", "count": 1, "place_Å": "1.72 3.14 -0.07", "from_the_nearest_atom_with_the_most_spin_Å": 2.42, "neighbours": "3 B at 1.41 to 1.48 Å", "spin_on_each_atom": {"HSE06": 0.022, "DD-PBE0": 0.022, "r²SCAN": 0.023, "PBEsol": 0.023}, "spin_in_its_sphere_in_HSE06": {"s": 0.002, "p": 0.017}, "isotropic_a_MHz": {"HSE06": 6.42, "DD-PBE0": 6.51, "r²SCAN": 6.45, "PBEsol": 5.01}, "core's_part_of_a_in_HSE06_MHz": -1.22, "axial_b_MHz": {"HSE06": 1.63, "DD-PBE0": 1.63, "r²SCAN": 1.7, "PBEsol": 1.64}, "principal_values_in_HSE06_MHz": [9.68, 4.93, 4.66], "axis_of_b_in_HSE06": "0.17 0.90 -0.39", "quadrupole_coupling_eQVzz/h_MHz": {"HSE06": 0.55, "DD-PBE0": 0.55, "r²SCAN": 0.55, "PBEsol": 0.55}, "η_in_HSE06": 0.21}], "agreement_between_methods": {"about": "Each is against HSE06. The overlap is 1 − Σ|s − s′|/Σ(|s| + |s′|) over all atoms, and is 1 where their spins are the same. The counts and the mean are over the shells above that have a principal value of 5 MHz or more in HSE06, and the mean is of the changes' sizes, in the principal value whose axis lies nearest to that of HSE06's largest. DD-PBE0 has nearly HSE06's share of exact exchange in this host, so their agreement is little test.", "DD-PBE0": {"overlap_of_the_atoms'_spins": 1.0, "shells_with_the_same_sign_of_a": "7 of 7", "same_strongest_shell": true, "mean_change_in_the_largest_principal_value_percent": 1}, "r²SCAN": {"overlap_of_the_atoms'_spins": 0.97, "shells_with_the_same_sign_of_a": "7 of 7", "same_strongest_shell": true, "mean_change_in_the_largest_principal_value_percent": 11}, "PBEsol": {"overlap_of_the_atoms'_spins": 0.89, "shells_with_the_same_sign_of_a": "7 of 7", "same_strongest_shell": true, "mean_change_in_the_largest_principal_value_percent": 18}}, "host_crystal": {"space_group": "P6_3/mmc", "primitive_cell_Å": ["2.5040 0.0000 0.0000", "-1.2520 2.1685 0.0000", "0.0000 0.0000 6.6610"], "supercell_matrix": [[-2, 3, -1], [-2, 3, 1], [5, 3, -1]], "nearest_image_Å": 12.8}, "run_times": ["a rough start in PBEsol or PBEsol+U, an HSE06 relaxation, and the couplings in HSE06 and then in the three other methods, in VASP (168 atoms): 1,676 s on 16 vCPUs (Intel Xeon)."]}